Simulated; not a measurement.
{"series": "Permittivity and gap: Ruddlesden–Popper Caₙ₊₁TiₙO₃ₙ₊₁, as a (001) film at +2% biaxial strain", "what_changes": "n", "about": "These values are gathered from the members' own records, and the series may have further members that aren't given here. A pair of members is compared in the methods that have both. The methods disagree on it if two put it in opposite orders, each by more than any stated margin, and it's otherwise too close to tell if one is within that margin. Signs are counted likewise. A percentage is null where the mean size is within the margin. Agreement between methods doesn't show that they're right.", "quantities": [{"quantity": "1000 over the static permittivity normal to the film", "methods_and_checks": [{"for": ["1", "2", "3"], "about": "DFT in VASP at 0 K, in small ordered cells, from structures that the learned potential PET-MAD proposed. Each functional has its own relaxations. A ferroelectric cell's permittivity is that of one frozen domain. So a dopant or strain that makes it more polar can lower it here, and yet raise it at room temperature, by bringing the Curie point nearer. No such permittivity has a check against measurements. Of the checks against measurements that bear on such cells, r²SCAN+rVV10 passed 2 and missed 3, as the members' records say."}, {"for": ["∞, the perovskite"], "about": "DFT in VASP at 0 K, in small ordered cells, from structures that the learned potential PET-MAD proposed. Each functional has its own relaxations. A ferroelectric cell's permittivity is that of one frozen domain. So a dopant or strain that makes it more polar can lower it here, and yet raise it at room temperature, by bringing the Curie point nearer. No such permittivity has a check against measurements. Of the checks against measurements that bear on such cells, r²SCAN+rVV10 passed 2 and missed 3, as the members' records say. Undoped CaTiO₃'s permittivity in r²SCAN+rVV10 is about 290 to 590 along its axes, against a measured 170 at room temperature (quoted by Železný and others)."}], "members": [{"member": "1", "r²SCAN+rVV10": 56.3, "PBEsol": 54.4, "LDA": 57.6}, {"member": "2", "note": "By formal charges, its ions' shifts give a polarisation in µC/cm² of 21.2 in r²SCAN+rVV10, 24.1 in PBEsol and 21 in the LDA. Its own record lists a doubt.", "r²SCAN+rVV10": 44.1, "PBEsol": 43.1, "LDA": 45.5}, {"member": "3", "note": "By formal charges, its ions' shifts give a polarisation in µC/cm² of 11.2 in r²SCAN+rVV10, 13.3 in PBEsol and 13.9 in the LDA. Its own record lists a doubt.", "r²SCAN+rVV10": 34.1, "PBEsol": 32.4, "LDA": 34.9}, {"member": "∞, the perovskite", "note": "By formal charges, its ions' shifts give a polarisation in µC/cm² of 19.1 in r²SCAN+rVV10, 20.4 in PBEsol and 15.6 in the LDA. Its own record lists a doubt.", "r²SCAN+rVV10": 12.7, "PBEsol": 12.1, "LDA": 13.7}], "agreement": {"margin": 0.6, "all methods": {"on_each_member's_sign": {"agree": 4, "disagree": 0}, "on_each_pair's_order": {"agree": 6, "disagree": 0}}, "PBEsol against r²SCAN+rVV10": {"on_each_member's_sign": {"agree": 4, "disagree": 0}, "on_each_pair's_order": {"agree": 6, "disagree": 0}, "mean_difference": -1.3, "mean_absolute_difference_as_percent_of_the_mean_size": 3.5, "mean_absolute_difference_in_changes_between_members_as_percent_of_their_mean_size": 3.3}, "LDA against r²SCAN+rVV10": {"on_each_member's_sign": {"agree": 4, "disagree": 0}, "on_each_pair's_order": {"agree": 6, "disagree": 0}, "mean_difference": 1.12, "mean_absolute_difference_as_percent_of_the_mean_size": 3.1, "mean_absolute_difference_in_changes_between_members_as_percent_of_their_mean_size": 1.5}}}, {"quantity": "1000 over the mean static permittivity", "methods_and_checks": [{"for": ["1", "2", "3"], "about": "DFT in VASP at 0 K, in small ordered cells, from structures that the learned potential PET-MAD proposed. Each functional has its own relaxations. A ferroelectric cell's permittivity is that of one frozen domain. So a dopant or strain that makes it more polar can lower it here, and yet raise it at room temperature, by bringing the Curie point nearer. No such permittivity has a check against measurements. Of the checks against measurements that bear on such cells, r²SCAN+rVV10 passed 2 and missed 3, as the members' records say."}, {"for": ["∞, the perovskite"], "about": "DFT in VASP at 0 K, in small ordered cells, from structures that the learned potential PET-MAD proposed. Each functional has its own relaxations. A ferroelectric cell's permittivity is that of one frozen domain. So a dopant or strain that makes it more polar can lower it here, and yet raise it at room temperature, by bringing the Curie point nearer. No such permittivity has a check against measurements. Of the checks against measurements that bear on such cells, r²SCAN+rVV10 passed 2 and missed 3, as the members' records say. Undoped CaTiO₃'s permittivity in r²SCAN+rVV10 is about 290 to 590 along its axes, against a measured 170 at room temperature (quoted by Železný and others)."}], "members": [{"member": "1", "r²SCAN+rVV10": 14.5, "PBEsol": 4.5, "LDA": 14.9}, {"member": "2", "note": "By formal charges, its ions' shifts give a polarisation in µC/cm² of 21.2 in r²SCAN+rVV10, 24.1 in PBEsol and 21 in the LDA. Its own record lists a doubt.", "r²SCAN+rVV10": 19.4, "PBEsol": 22.0, "LDA": 19.8}, {"member": "3", "note": "By formal charges, its ions' shifts give a polarisation in µC/cm² of 11.2 in r²SCAN+rVV10, 13.3 in PBEsol and 13.9 in the LDA. Its own record lists a doubt.", "r²SCAN+rVV10": 15.7, "PBEsol": 16.3, "LDA": 14.0}, {"member": "∞, the perovskite", "note": "By formal charges, its ions' shifts give a polarisation in µC/cm² of 19.1 in r²SCAN+rVV10, 20.4 in PBEsol and 15.6 in the LDA. Its own record lists a doubt.", "r²SCAN+rVV10": 13.9, "PBEsol": 14.6, "LDA": 11.8}], "agreement": {"margin": 0.4, "all methods": {"on_each_member's_sign": {"agree": 4, "disagree": 0}, "on_each_pair's_order": {"agree": 4, "disagree": 2}}, "PBEsol against r²SCAN+rVV10": {"on_each_member's_sign": {"agree": 4, "disagree": 0}, "on_each_pair's_order": {"agree": 5, "disagree": 1}, "mean_difference": -1.52, "mean_absolute_difference_as_percent_of_the_mean_size": 21.9, "mean_absolute_difference_in_changes_between_members_as_percent_of_their_mean_size": 214.1}, "LDA against r²SCAN+rVV10": {"on_each_member's_sign": {"agree": 4, "disagree": 0}, "on_each_pair's_order": {"agree": 5, "disagree": 1}, "mean_difference": -0.75, "mean_absolute_difference_as_percent_of_the_mean_size": 7.2, "mean_absolute_difference_in_changes_between_members_as_percent_of_their_mean_size": 54.2}}}, {"quantity": "the permittivity between fields of ±1 MV/cm normal to the film", "methods_and_checks": ["DFT in VASP at 0 K, in small ordered cells, from structures that the learned potential PET-MAD proposed. Each functional has its own relaxations. Of the checks against measurements that bear on such cells, r²SCAN+rVV10 passed none and missed 1, as the members' records say."], "members": [{"member": "1", "r²SCAN+rVV10": 17.8, "PBEsol": 18.4, "LDA": 17.3}, {"member": "2", "note": "Its own record lists a doubt.", "r²SCAN+rVV10": 22.7, "PBEsol": 23.2, "LDA": 22.0}, {"member": "3", "note": "Its own record lists a doubt.", "r²SCAN+rVV10": 29.3, "PBEsol": 30.9, "LDA": 28.7}, {"member": "∞, the perovskite", "note": "Its own record lists a doubt.", "r²SCAN+rVV10": 76.7, "PBEsol": 79.5, "LDA": 71.4}], "agreement": {"margin": 2.1, "all methods": {"on_each_member's_sign": {"agree": 4, "disagree": 0}, "on_each_pair's_order": {"agree": 6, "disagree": 0}}, "PBEsol against r²SCAN+rVV10": {"on_each_member's_sign": {"agree": 4, "disagree": 0}, "on_each_pair's_order": {"agree": 6, "disagree": 0}, "mean_difference": 1.37, "mean_absolute_difference_as_percent_of_the_mean_size": 3.8, "mean_absolute_difference_in_changes_between_members_as_percent_of_their_mean_size": 4.3}, "LDA against r²SCAN+rVV10": {"on_each_member's_sign": {"agree": 4, "disagree": 0}, "on_each_pair's_order": {"agree": 6, "disagree": 0}, "mean_difference": -1.77, "mean_absolute_difference_as_percent_of_the_mean_size": 4.8, "mean_absolute_difference_in_changes_between_members_as_percent_of_their_mean_size": 7.9}}}, {"quantity": "the gap, in eV", "methods_and_checks": ["DFT in VASP at 0 K, in small ordered cells, from structures that the learned potential PET-MAD proposed. Each functional has its own relaxations, but for the hybrids and any G₀W₀, which are on the r²SCAN+rVV10 structures. Of the checks against measurements that bear on such cells, HSE06 passed 1 and missed none, as the members' records say."], "members": [{"member": "1", "r²SCAN+rVV10": 2.57, "PBEsol": 2.12, "LDA": 2.09, "HSE06": 3.73, "dielectric-dependent hybrid": 4.0}, {"member": "2", "note": "Its own record lists a doubt.", "r²SCAN+rVV10": 2.95, "PBEsol": 2.63, "LDA": 2.55, "HSE06": 4.15, "dielectric-dependent hybrid": 4.34}, {"member": "3", "note": "Its own record lists a doubt.", "r²SCAN+rVV10": 2.9, "PBEsol": 2.59, "LDA": 2.5, "HSE06": 4.1, "dielectric-dependent hybrid": 4.22}, {"member": "∞, the perovskite", "note": "Its own record lists a doubt.", "r²SCAN+rVV10": 3.07, "PBEsol": 2.72, "LDA": 2.59, "HSE06": 4.23, "dielectric-dependent hybrid": 4.23}], "agreement": {"margin": 0.02, "all methods": {"on_each_member's_sign": {"agree": 4, "disagree": 0}, "on_each_pair's_order": {"agree": 4, "disagree": 1, "too_close_to_tell": 1}}, "PBEsol against r²SCAN+rVV10": {"on_each_member's_sign": {"agree": 4, "disagree": 0}, "on_each_pair's_order": {"agree": 6, "disagree": 0}, "mean_difference": -0.357, "mean_absolute_difference_as_percent_of_the_mean_size": 12.4, "mean_absolute_difference_in_changes_between_members_as_percent_of_their_mean_size": 29.0}, "LDA against r²SCAN+rVV10": {"on_each_member's_sign": {"agree": 4, "disagree": 0}, "on_each_pair's_order": {"agree": 6, "disagree": 0}, "mean_difference": -0.44, "mean_absolute_difference_as_percent_of_the_mean_size": 15.3, "mean_absolute_difference_in_changes_between_members_as_percent_of_their_mean_size": 20.6}, "HSE06 against r²SCAN+rVV10": {"on_each_member's_sign": {"agree": 4, "disagree": 0}, "on_each_pair's_order": {"agree": 6, "disagree": 0}, "mean_difference": 1.18, "mean_absolute_difference_as_percent_of_the_mean_size": 41.1, "mean_absolute_difference_in_changes_between_members_as_percent_of_their_mean_size": 10.3}, "dielectric-dependent hybrid against r²SCAN+rVV10": {"on_each_member's_sign": {"agree": 4, "disagree": 0}, "on_each_pair's_order": {"agree": 4, "disagree": 1, "too_close_to_tell": 1}, "mean_difference": 1.33, "mean_absolute_difference_as_percent_of_the_mean_size": 46.1, "mean_absolute_difference_in_changes_between_members_as_percent_of_their_mean_size": 56.8}}}]}